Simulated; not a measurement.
{"formula": "LaTaN3", "space_group": "Cm", "property": "electronic permittivity and Born charges", "method": {"name": "HSE06 perturbation theory, with the ions held, on the structure from r²SCAN", "program": "dft", "known_error": "In our tests of HSE06 on 19 crystals without moments, the electronic permittivity was typically 2% from the measured one, and at worst 35% too low."}, "notes": ["The indices and the reflectance, at normal incidence, hold well below the gap and above the vibrations, and the polarisability is by Clausius and Mossotti's relation. A single permittivity is a mean over directions, and the single index and the reflectance follow from the mean electronic permittivity. The principal indices are listed lowest first, and the birefringence is their spread.", "Tensors have x along a and y in the plane of a and b, and a Born tensor is that of the atom at its site's listed position, with a row for each direction of the field. An element's sites are numbered in the structure's order.", "The structure's stability wasn't tested in HSE06.", "The values leave out spin–orbit coupling.", "The remaining notes are on the crystal's structure and ground state.", "The gap in r²SCAN is typically 20 to 30% too narrow, by our tests."], "structure": {"cell": {"a": 12.033, "b": 4.097, "c": 6.015, "beta": 113.26}, "sites": [["La", "2a", 0, 0, 0], ["La", "2a", 0.216, 0, 0.6355], ["Ta", "2a", 0.4575, 0, 0.4362], ["Ta", "2a", 0.749, 0, 0.1481], ["N", "2a", 0.2565, 0, 0.2246], ["N", "2a", 0.4321, 0, 0.7579], ["N", "2a", 0.5611, 0, 0.8002], ["N", "2a", 0.5904, 0, 0.3187], ["N", "2a", 0.7835, 0, 0.8726], ["N", "2a", 0.9282, 0, 0.3757]], "relaxed_in": "r²SCAN", "starting_structure": "a calculated one from the Alexandria database"}, "values": {"electronic_permittivity": 8.11, "refractive_index": 2.85, "principal_refractive_indices": [2.79, 2.871, 2.88], "birefringence": 0.089, "reflectance_below_the_gap": 0.231, "electronic_polarisability_Å3_per_formula_unit": 11.4, "electronic_permittivity_tensor": [[8.23, 0, 0.07], [0, 8.29, 0], [0.07, 0, 7.8]], "born_charges_e": [{"site": "La1", "mean": 3.81, "tensor": [[3.52, 0, -0.45], [0, 4.41, 0], [-0.57, 0, 3.51]]}, {"site": "La2", "mean": 4.63, "tensor": [[4.95, 0, 0.55], [0, 4.52, 0], [0.37, 0, 4.43]]}, {"site": "Ta1", "mean": 6.05, "tensor": [[5.77, 0, -0.43], [0, 6.91, 0], [-0.48, 0, 5.46]]}, {"site": "Ta2", "mean": 6.32, "tensor": [[6.09, 0, 0.48], [0, 6.8, 0], [0.77, 0, 6.07]]}, {"site": "N1", "mean": -4.0, "tensor": [[-3.41, 0, -0.99], [0, -5.9, 0], [-0.62, 0, -2.7]]}, {"site": "N2", "mean": -3.26, "tensor": [[-4.08, 0, 0.64], [0, -2.49, 0], [-0.17, 0, -3.22]]}, {"site": "N3", "mean": -2.18, "tensor": [[-1.41, 0, -0.91], [0, -1.61, 0], [-0.01, 0, -3.52]]}, {"site": "N4", "mean": -3.84, "tensor": [[-4.99, 0, 1.07], [0, -3.46, 0], [1.14, 0, -3.08]]}, {"site": "N5", "mean": -3.46, "tensor": [[-3.51, 0, 1.03], [0, -2.9, 0], [0.81, 0, -3.96]]}, {"site": "N6", "mean": -4.06, "tensor": [[-2.94, 0, -1.0], [0, -6.27, 0], [-1.24, 0, -2.97]]}]}, "ground_state": {"method": "r²SCAN", "program": "dft", "energy_above_hull_meV_per_atom": 62, "magnetic_order": "none"}, "run_times": {"this_property": ["HSE06 single point (10 atoms, 36 k-points): 19 s on 16 vCPUs (Intel Xeon).", "HSE06 DFPT permittivity and Born charges with their ground state (10 atoms, 36 k-points, further k-points of its own for the field's response): 2.3 min on 16 vCPUs (Intel Xeon).", "Together these used 42 vCPU-minutes."]}}